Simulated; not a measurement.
{"formula": "BiAsTe3", "space_group": "P2_1/m", "property": "spin–orbit splittings at the band edges", "method": {"name": "r²SCAN with spin–orbit coupling", "program": "dft", "known_error": "In our tests on 11 semiconductors with no atom heavier than tellurium, r²SCAN's split-off energies were typically 5% under the measured ones (in Carrier and Wei, arXiv:cond-mat/0403409), while its gaps are usually too narrow, and its spin splittings have had only one test against measurement (Sakano et al., arXiv:1205.3005)."}, "notes": ["The bands, and so the gap, were made self-consistent with spin–orbit coupling, with no atom moved.", "The crystal has an inversion, which with time reversal keeps every level twofold, so no band's spins are split.", "Coordinates of k are in the reciprocal axes of the conventional cell.", "The remaining notes are on the crystal's structure and ground state.", "The ground state's two gaps alone don't show whether spin–orbit coupling has inverted the bands.", "Without spin–orbit coupling, the gap in r²SCAN+rVV10 of a compound of Pb, Bi or Po can be far wider than the real one, as it is in PbTe and Bi₂Te₃.", "With spin–orbit coupling a gap in r²SCAN+rVV10 is usually too narrow, unless the bands are inverted, so it needn't be nearer the real one than the gap without."], "caution": "Some of these results are doubtful; see the notes after them.", "structure": {"cell": {"a": 7.166, "b": 4.177, "c": 11.136, "beta": 99.86}, "sites": [["Bi", "2e", 0.1469, 0.25, 0.1446], ["As", "2e", 0.2701, 0.25, 0.4955], ["Te", "2e", 0.5454, 0.25, 0.3511], ["Te", "2e", 0.7371, 0.25, 0.0292], ["Te", "2e", 0.9538, 0.25, 0.6544]], "relaxed_in": "r²SCAN+rVV10", "starting_structure": "a calculated one from the Alexandria database"}, "values": {"r²SCAN_gap_without_the_coupling_eV": 0.68, "r²SCAN_gap_with_the_coupling_eV": 0.29, "valence_top_at": "near k = (0, 0.27, 0)", "conduction_bottom_at": "near k = (0.29, 0, 0.33)", "valence_spin_splitting_meV": 0, "valence_spin_splitting_coefficient_α_eV_Å": 0, "conduction_spin_splitting_meV": 0, "conduction_spin_splitting_coefficient_α_eV_Å": 0}, "ground_state": {"method": "r²SCAN+rVV10", "program": "dft", "energy_above_hull_meV_per_atom": 56, "magnetic_order": "none"}, "notes_on_the_results": {"notes": ["In so narrow a gap the coupling may have inverted the bands, which this calculation doesn't check.", "Without the coupling, neither edge is a threefold level that lies clear of the other bands, so no split-off energy is given."]}, "run_times": {"this_property": ["r²SCAN single point, 2 runs (10 atoms): 8 s (30 k-points) and 18 s (126 k-points) on 4 vCPUs (AMD EPYC).", "r²SCAN single point with band energies, 3 runs (10 atoms, 72 k-points): from 9 s (bands at 51 k-points) to 24 s (bands at 149 k-points) on 16 vCPUs (AMD EPYC), summing to 44 s.", "r²SCAN+SOC single point with band energies (10 atoms, 48 k-points, with a search for the band edges over many further k-points): 21 s on 16 vCPUs (AMD EPYC).", "Together these used 19 vCPU-minutes."]}}